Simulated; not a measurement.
{"formula": "Rb5Te2I2", "space_group": "Cmce", "property": "orbital make-up of the electronic states", "method": {"name": "r²SCAN+rVV10, with Löwdin's projections of the states", "program": "our DFT code", "known_error": "In our tests on 61 crystals, our DFT code and VASP agreed within 0.05 eV on a centre and 1 point on a share nine times in ten, but another choice of orbitals often changes a share by 10 to 60% of itself, and typically moves a centre by 0.1 eV, or by 0.3 for an early metal's d and 0.7 for a metal's p."}, "notes": ["Our DFT code projects the states on free atoms' orbitals, made orthogonal by Löwdin's method, and our own script averages over energy, so counts and shares are approximate.", "A shell's centre is the mean energy of the middle 80% of its filled states, over all its element's atoms, and its marks are the means around their 10% and 90% points. Its count includes its share of the bonds, so a formally empty shell has one too.", "Energies are from the valence-band top, and states are counted down to −17 eV. A shell may have gaps between its marks, so its centre is a mean and needn't be a level. Weight in a distant band can pull a mark far out, and the centre too.", "The shares of the highest filled and the lowest empty state are means over any states that are degenerate with them. Those within 0.3 eV can differ, since a flatter band nearby can outweigh that state.", "The rest of the states lies in shells that aren't named, such as most elements' outer s, or in no orbital, as between the atoms. Most metals' empty p shells aren't projected on, so their neighbours' counts and shares take in part of that weight.", "These states are calculated without spin–orbit coupling, which would split I 5p, Rb 4p and Te 5p.", "The remaining notes are on the crystal's structure and ground state.", "Where the moments lie on non-metals, the gap in r²SCAN+rVV10 can be far narrower than a hybrid functional's.", "r²SCAN+rVV10 can choose the wrong magnetic order, or give one to a crystal that really has none."], "caution": "The crystal's structure or ground state is in some doubt; see the notes after the results.", "structure": {"cell": {"a": 18.146, "b": 9.437, "c": 9.458}, "sites": [["Rb", "4a", 0, 0, 0], ["Rb", "16g", 0.1327, 0.1652, 0.3363], ["Te", "8f", 0, 0.1291, 0.6294], ["I", "8d", 0.2041, 0, 0]], "relaxed_in": "r²SCAN+rVV10", "starting_structure": "a calculated one from the Alexandria database"}, "values": {"filled_shells": {"Rb 4p": {"electrons_per_atom": 6.0, "centre_eV": -11.58, "lower_mark_eV": -11.7, "upper_mark_eV": -11.4}, "Te 5s": {"electrons_per_atom": 1.9, "centre_eV": -9.63, "lower_mark_eV": -10.6, "upper_mark_eV": -9.1}, "Te 5p": {"electrons_per_atom": 5.1, "centre_eV": -1.18, "lower_mark_eV": -2.1, "upper_mark_eV": -0.5}, "I 5p": {"electrons_per_atom": 5.7, "centre_eV": -2.89, "lower_mark_eV": -3.2, "upper_mark_eV": -2.6}}, "shares_within_0.3_eV_of_the_valence_band_top_percent": {"Te 5p": 90, "Te 5s": 2, "the rest": 8}, "shares_within_0.3_eV_of_the_conduction_band_bottom_percent": {"Te 5p": 87, "Te 5s": 2, "the rest": 10}, "shares_of_the_highest_filled_state_percent": {"Te 5p": 93, "Te 5s": 1, "the rest": 5}, "shares_of_the_lowest_empty_state_percent": {"Te 5p": 83, "Te 5s": 3, "the rest": 13}, "other_spins_edge_below_the_valence_band_top_eV": 0.59, "other_spins_edge_above_the_conduction_band_bottom_eV": 1.32, "top_and_bottom_have_opposite_spins": true}, "ground_state": {"method": "r²SCAN+rVV10", "program": "our DFT code", "energy_above_hull_meV_per_atom": 31, "magnetic_order": "ferromagnetic", "kind_of_order_is_decided_in_this_method": false}, "notes_on_the_results": {"notes": ["The highest energy at which Rb 4p holds most of the states is −11.39 eV, and the next band begins 1.25 eV above that.", "The remaining notes are on the crystal's structure and ground state.", "The magnetic order is undecided, since the lowest states are too close to rank with confidence."]}, "run_times": {"this_property": ["Our DFT code, r²SCAN+rVV10 single point with density of states (18 atoms, 48 k-points, 294-point k-mesh for the density of states, spin-polarised): 3.2 min on 16 vCPUs (Intel Xeon)."]}}